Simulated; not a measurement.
{"formula": "Ba2PdAu", "space_group": "P2_1/m", "property": "Mössbauer parameters", "of": {"nucleus": "197Au"}, "method": {"name": "r²SCAN", "program": "dft", "known_error": "Those of linear gold(I) were 11 to 38% too small, and those of square-planar gold(III) up to 1.9 mm/s off, most of all where the measured one is near zero."}, "notes": ["Spin–orbit coupling is left out, which can move the gradients at and beside Au. In our tests it moved some heavy elements' by next to nothing, and Bi's in Bi₂Se₃ by over half.", "The line was fitted to shifts from −1.47 to +2.45 mm/s, so one outside that range may be further off."], "caution": "The crystal's structure or ground state is in some doubt; see the notes after the results.", "values": {"sites": {"Au": {"isomer_shift_mm_per_s": null, "quadrupole_splitting_mm_per_s": 2.05, "Vzz_1e21_V_per_m2": 19.0, "asymmetry": 0.33, "Vzz_axis": "along c"}}}, "structure": {"cell": {"a": 6.463, "b": 4.766, "c": 8.946, "beta": 110.34}, "sites": [["Ba", "2e", 0.2253, 0.25, 0.4347], ["Ba", "2e", 0.2285, 0.25, 0.928], ["Pd", "2e", 0.6399, 0.25, 0.2852], ["Au", "2e", 0.6493, 0.25, 0.7876]], "relaxed_in": "r²SCAN", "starting_structure": "a calculated one from the Open Quantum Materials Database"}, "ground_state": {"method": "r²SCAN", "program": "dft", "energy_above_hull_meV_per_atom": 0, "magnetic_order": "none"}, "notes_on_the_results": {"notes": ["The parameters are for atoms at rest. Velocities are for the γ ray of 77.3 keV. The splitting has the sign of eQVzz, for the ground level's tabulated quadrupole moment Q of +547 mb (Stone, IAEA, INDC(NDS)-0833, 2021).", "At Au the isomer shift comes out as +7.13 mm/s.", "By Löwdin's projections in the DFT code, Au's d orbitals hold 9.71 electrons, and dxy + dx²−y² − (dxz + dyz)/2 − dz² is 0.00, with z along the axis of Vzz. These counts move charge from anions to cations, so they compare only between sites with like neighbours, and to about 0.03 electron. A positive imbalance makes Vzz more positive, but uneven p orbitals, which aren't counted, often outweigh it.", "The isomer shift is against a source in Pt, from the density at the nucleus by a straight line that is fitted to the measured shifts of 12 sites. It misses those by nearly a fifth of their range, so the shift isn't given as a value.", "The remaining notes are on the crystal's structure and ground state.", "Learned potentials relaxed some other structures of this formula and put them higher, and DFT didn't calculate them, so one may still be lower."]}, "run_times": {"this_property": ["r²SCAN single point with electric field gradients (8 atoms, 1,540 k-points): 78 s on 16 vCPUs (Intel Xeon).", "r²SCAN single point with electric field gradients on a coarser k-mesh as a check (8 atoms, 756 k-points): 44 s on 4 vCPUs (Intel Xeon).", "r²SCAN single point (8 atoms, 336 k-points): 16 s on 16 vCPUs (AMD EPYC).", "Together these used 28 vCPU-minutes."]}}